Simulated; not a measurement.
{"material": "amorphous Lu₀.₆Si₀.₄O₁.₇ on GaN", "family": "amorphous insulators on GaN and silicon carbide", "design": {"channel": "GaN", "host": "Lu", "guest": "Si", "share": 0.4, "nitrogen": 0}, "what": "one cell of amorphous Lu₀.₆Si₀.₄O₁.₇", "formula": "Lu24O68Si16", "method": "Quenched from the melt with the learned potential PET-MAD, which also gave the vibrations, and relaxed with its cell in r²SCAN (our DFT code). The gap with vibrations is from one snapshot, so its difference from the gap at rest is noisy. A gap is at Γ. It passes over one filled level for every 20 anions, and up to as many empty ones that are spread over fewer than ten atoms. The optical permittivity is from r²SCAN in VASP.", "check_against_measurements": {"summary": "Barriers for holes were compared with 18 photoemission values from three groups, mostly of simple oxides on GaN. A change of insulator within one group's values was 0.63 eV off, against 1.03 eV for predicting no change, but among the metal oxides alone it was hardly better than predicting no change. Barriers for electrons failed the same check (1.6 eV off, no better than no change), and oxynitrides, the interface's own dipole and the other properties are unchecked.", "properties": {"barrier for holes": {"bar": "missed, with an error in a change of 0.63 eV, where 0.5 was allowed and predicting no change gives 1.03", "least_change_taken_as_resolved": "0.65 eV"}}, "failed": {"barrier for electrons": "an error in a change of 1.63 eV, against a bar of 0.50 and 1.60 for predicting no change"}}, "known_limit": "Against 12 measured cases on GaN and SiC, ten of this method's conduction edges were within about 0.8 eV, as often high as low. MgO's was about 3 eV too low, and that of an oxide of Al and Ti 1.5 eV too high. So a change in the barrier for electrons between insulators was no better than predicting none.", "caveats": ["By our own rule, a cell is partly crystallised if its cations' strongest Bragg peak is over half a perfect crystal's. Glassy ones have 0.15 to 0.4 of it, and some lie between.", "The hybrid's gaps of these glasses can miss those of real films by about 2 eV either way. Silica's is 9.9 eV against a measured 8.9 (Afanas'ev and Stesmans, 2000), and MgO's barriers on GaN are 2.3 eV for holes and 0.1 for electrons, against a measured 1.2 and 2.8 (Supardan and colleagues, 2019)."], "quench_ps": 13.8, "partly_crystallised": false, "density_g_cm3": 6.415, "optical_permittivity_zz": 3.019, "gap_ev": {"r2scan": 4.36, "hse06": 5.531, "dielectric_dependent_pbe0": 7.049, "dielectric_dependent_pbe0_with_vibrations": 6.938}, "cations": {"Lu": {"anions_around": 6.458, "median_bond_angstrom": 2.253}, "Si": {"anions_around": 4.0, "median_bond_angstrom": 1.631}}, "largest_force_left_ev_angstrom": 0.012, "structure_from_learned_potential": {"lattice_angstrom": [[11.468, 0.0, 0.0], [0.0, 11.468, 0.0], [0.0, 0.0, 11.468]], "sites_fractional": [["O", 0.9486, 0.5449, 0.8653], ["O", 0.0828, 0.0804, 0.1485], ["Lu", 0.9783, 0.9667, 0.2707], ["O", 0.1907, 0.128, 0.5908], ["O", 0.0316, 0.5355, 0.5012], ["O", 0.6275, 0.4861, 0.238], ["O", 0.0415, 0.2531, 0.0201], ["O", 0.4385, 0.2426, 0.8236], ["O", 0.2378, 0.1308, 0.8324], ["Lu", 0.9775, 0.3657, 0.8772], ["O", 0.8556, 0.9656, 0.4234], ["Si", 0.4962, 0.6724, 0.4273], ["O", 0.7491, 0.8124, 0.2955], ["Si", 0.4959, 0.5255, 0.2055], ["O", 0.7753, 0.2256, 0.4595], ["Si", 0.908, 0.1915, 0.4769], ["O", 0.5338, 0.3696, 0.4602], ["Si", 0.1666, 0.3208, 0.0388], ["Si", 0.9619, 0.4478, 0.4143], ["O", 0.4019, 0.0661, 0.6746], ["O", 0.243, 0.6081, 0.109], ["O", 0.8028, 0.255, 0.1875], ["Si", 0.1638, 0.8062, 0.6486], ["Lu", 0.2224, 0.5992, 0.9317], ["Si", 0.5083, 0.1796, 0.1404], ["Lu", 0.4533, 0.4262, 0.6191], ["O", 0.7168, 0.5684, 0.8887], ["O", 0.6331, 0.6344, 0.4439], ["Si", 0.7355, 0.8864, 0.8381], ["O", 0.0007, 0.8676, 0.1024], ["Lu", 0.6696, 0.6919, 0.6254], ["Lu", 0.4302, 0.8463, 0.8114], ["Si", 0.4082, 0.3201, 0.9411], ["Lu", 0.5257, 0.5925, 0.8952], ["Lu", 0.9825, 0.5568, 0.6837], ["O", 0.4986, 0.5935, 0.083], ["O", 0.9164, 0.1203, 0.6026], ["O", 0.6135, 0.8602, 0.9027], ["O", 0.4219, 0.5915, 0.5189], ["Lu", 0.456, 0.9505, 0.3277], ["O", 0.0227, 0.4321, 0.2873], ["O", 0.0748, 0.8501, 0.3628], ["Si", 0.7286, 0.4804, 0.7767], ["Lu", 0.2336, 0.5854, 0.5286], ["O", 0.7986, 0.1632, 0.97], ["O", 0.9737, 0.1373, 0.8261], ["O", 0.2011, 0.6515, 0.3532], ["Lu", 0.1095, 0.0412, 0.7416], ["Lu", 0.3741, 0.7476, 0.131], ["O", 0.5176, 0.8624, 0.1663], ["Lu", 0.8083, 0.1716, 0.7728], ["O", 0.3582, 0.2657, 0.5708], ["O", 0.8283, 0.8937, 0.9461], ["Lu", 0.6923, 0.8692, 0.1133], ["O", 0.8264, 0.0283, 0.1495], ["O", 0.0427, 0.8823, 0.6471], ["O", 0.2383, 0.8664, 0.0601], ["O", 0.0783, 0.7233, 0.9444], ["Si", 0.3313, 0.1261, 0.5636], ["Lu", 0.256, 0.0528, 0.0348], ["O", 0.5278, 0.7074, 0.7369], ["O", 0.4102, 0.0176, 0.9027], ["O", 0.7451, 0.9988, 0.7496], ["O", 0.1013, 0.9575, 0.921], ["O", 0.6237, 0.1031, 0.1046], ["O", 0.5018, 0.2834, 0.0408], ["Lu", 0.8673, 0.6896, 0.9473], ["Lu", 0.7457, 0.6235, 0.2828], ["O", 0.7927, 0.7818, 0.7567], ["O", 0.5393, 0.2368, 0.2648], ["O", 0.1418, 0.4343, 0.9622], ["O", 0.2987, 0.8472, 0.2922], ["O", 0.394, 0.4321, 0.2329], ["Lu", 0.2074, 0.4956, 0.253], ["O", 0.7919, 0.5495, 0.6674], ["Lu", 0.1681, 0.3279, 0.5852], ["Lu", 0.0051, 0.2501, 0.2168], ["O", 0.2524, 0.8744, 0.7328], ["Lu", 0.6805, 0.3341, 0.349], ["O", 0.3934, 0.4547, 0.909], ["Lu", 0.867, 0.9319, 0.6063], ["O", 0.8276, 0.4812, 0.3835], ["O", 0.7946, 0.356, 0.7991], ["O", 0.2742, 0.4618, 0.6609], ["O", 0.6298, 0.9957, 0.3654], ["Si", 0.7586, 0.1483, 0.1062], ["O", 0.2875, 0.2611, 0.9951], ["O", 0.376, 0.7148, 0.9245], ["Si", 0.1059, 0.8433, 0.0123], ["O", 0.1367, 0.671, 0.6842], ["O", 0.982, 0.1409, 0.365], ["O", 0.3944, 0.0983, 0.1567], ["O", 0.7195, 0.8434, 0.5318], ["Si", 0.7275, 0.9056, 0.4012], ["O", 0.0433, 0.386, 0.7127], ["O", 0.9797, 0.3212, 0.4872], ["Lu", 0.3936, 0.2955, 0.3731], ["O", 0.7717, 0.6942, 0.1047], ["O", 0.2258, 0.7909, 0.5193], ["Lu", 0.9556, 0.0445, 0.9993], ["O", 0.3697, 0.0929, 0.4334], ["O", 0.2407, 0.4104, 0.4263], ["O", 0.1804, 0.3216, 0.1776], ["Si", 0.1987, 0.792, 0.3732], ["O", 0.4607, 0.6391, 0.2912], ["O", 0.5909, 0.464, 0.7413], ["Si", 0.375, 0.1149, 0.8072], ["O", 0.481, 0.8083, 0.4482]]}, "structure_after_r2scan": {"lattice_angstrom": [[11.433, -0.02, 0.151], [-0.02, 11.36, 0.522], [0.151, 0.522, 11.46]], "sites_fractional": [["O", 0.9353, 0.5367, 0.864], ["O", 0.1014, 0.0753, 0.1689], ["Lu", 0.9779, 0.9589, 0.276], ["O", 0.1958, 0.0978, 0.5699], ["O", 0.0428, 0.5308, 0.4976], ["O", 0.6401, 0.4853, 0.2397], ["O", 0.0567, 0.24, 0.0151], ["O", 0.4403, 0.2374, 0.8198], ["O", 0.2174, 0.174, 0.7764], ["Lu", 0.9562, 0.3466, 0.884], ["O", 0.8547, 0.9689, 0.4347], ["Si", 0.4954, 0.658, 0.408], ["O", 0.7924, 0.809, 0.3022], ["Si", 0.5086, 0.5186, 0.1996], ["O", 0.7962, 0.2177, 0.4997], ["Si", 0.932, 0.1779, 0.4787], ["O", 0.5477, 0.3557, 0.4806], ["Si", 0.1754, 0.3191, 0.0205], ["Si", 0.9779, 0.441, 0.4173], ["O", 0.3957, 0.052, 0.6961], ["O", 0.2397, 0.5982, 0.0989], ["O", 0.8109, 0.2659, 0.2272], ["Si", 0.1566, 0.7971, 0.6434], ["Lu", 0.1984, 0.6121, 0.9246], ["Si", 0.5243, 0.1921, 0.1549], ["Lu", 0.4531, 0.4, 0.6381], ["O", 0.7038, 0.5627, 0.8887], ["O", 0.6359, 0.6346, 0.4182], ["Si", 0.717, 0.9263, 0.8468], ["O", 0.981, 0.881, 0.1026], ["Lu", 0.6252, 0.6722, 0.6053], ["Lu", 0.4159, 0.8656, 0.8026], ["Si", 0.4151, 0.3123, 0.9364], ["Lu", 0.513, 0.5984, 0.8849], ["Lu", 0.9815, 0.5532, 0.6811], ["O", 0.502, 0.5899, 0.0729], ["O", 0.952, 0.0953, 0.6013], ["O", 0.5831, 0.8971, 0.8767], ["O", 0.4377, 0.5747, 0.5199], ["Lu", 0.4578, 0.9478, 0.3248], ["O", 0.0347, 0.4292, 0.2881], ["O", 0.0622, 0.8136, 0.3524], ["Si", 0.7259, 0.4925, 0.7717], ["Lu", 0.2418, 0.5744, 0.5268], ["O", 0.8315, 0.2278, 0.0072], ["O", 0.9539, 0.1504, 0.8165], ["O", 0.2352, 0.6567, 0.3423], ["Lu", 0.0953, 0.0347, 0.7317], ["Lu", 0.3712, 0.7368, 0.1137], ["O", 0.5069, 0.8652, 0.1586], ["Lu", 0.8186, 0.197, 0.7036], ["O", 0.3605, 0.2464, 0.58], ["O", 0.7807, 0.9615, 0.9641], ["Lu", 0.6932, 0.8928, 0.1362], ["O", 0.8425, 0.0514, 0.1659], ["O", 0.029, 0.8606, 0.6461], ["O", 0.2143, 0.8487, 0.0644], ["O", 0.0486, 0.7235, 0.9572], ["Si", 0.3367, 0.1057, 0.5698], ["Lu", 0.2656, 0.0254, 0.1031], ["O", 0.5091, 0.7266, 0.7301], ["O", 0.3483, 0.0253, 0.9183], ["O", 0.741, 0.027, 0.7341], ["O", 0.0788, 0.9567, 0.9099], ["O", 0.6428, 0.123, 0.1176], ["O", 0.5065, 0.2874, 0.0406], ["Lu", 0.8482, 0.6819, 0.9389], ["Lu", 0.7646, 0.6236, 0.2776], ["O", 0.7953, 0.8153, 0.7992], ["O", 0.5583, 0.2453, 0.2751], ["O", 0.1454, 0.4317, 0.9336], ["O", 0.2809, 0.8863, 0.2843], ["O", 0.4064, 0.4221, 0.2343], ["Lu", 0.2198, 0.4876, 0.2542], ["O", 0.7914, 0.5815, 0.6673], ["Lu", 0.1716, 0.3072, 0.6109], ["Lu", 0.0175, 0.25, 0.211], ["O", 0.2358, 0.8723, 0.7231], ["Lu", 0.6968, 0.3338, 0.3684], ["O", 0.4034, 0.4474, 0.8906], ["Lu", 0.8532, 0.9163, 0.6225], ["O", 0.8405, 0.4722, 0.3935], ["O", 0.7792, 0.3603, 0.7823], ["O", 0.2756, 0.4444, 0.6639], ["O", 0.6434, 0.9657, 0.3312], ["Si", 0.7754, 0.1762, 0.1314], ["O", 0.293, 0.247, 0.988], ["O", 0.3637, 0.7185, 0.9218], ["Si", 0.0829, 0.8456, 0.0127], ["O", 0.1444, 0.6566, 0.6918], ["O", 0.9936, 0.1351, 0.3635], ["O", 0.4134, 0.105, 0.1841], ["O", 0.7145, 0.8288, 0.5344], ["Si", 0.7423, 0.8924, 0.4015], ["O", 0.0229, 0.3755, 0.7094], ["O", 0.0002, 0.3078, 0.4899], ["Lu", 0.4093, 0.2902, 0.389], ["O", 0.7606, 0.7101, 0.1018], ["O", 0.218, 0.7854, 0.512], ["Lu", 0.9467, 0.0614, 0.9944], ["O", 0.4014, 0.0812, 0.4487], ["O", 0.2522, 0.4039, 0.4336], ["O", 0.1853, 0.3335, 0.1581], ["Si", 0.1976, 0.7916, 0.3646], ["O", 0.4604, 0.6288, 0.2772], ["O", 0.5913, 0.4922, 0.7216], ["Si", 0.346, 0.1253, 0.8103], ["O", 0.4706, 0.7898, 0.4362]]}, "run_times": ["r²SCAN and HSE06 on the channel's crystal in our DFT code (4 atoms): 11 s on 16 vCPUs (Intel Xeon).", "melt, quench and vibrations of the glass with PET-MAD, 6 runs (108 atoms): 1,813 to 1,977 s each on 4 vCPUs (AMD EPYC, Intel Xeon).", "r²SCAN relaxation of the glass in our DFT code, 6 runs (108 atoms): 291 to 791 s each on 16 vCPUs (AMD EPYC).", "levels of the glass in our DFT code, once with HSE06 and twice with dielectric-dependent PBE0, 6 runs (108 atoms): 370 to 721 s each on 16 vCPUs (AMD EPYC, Intel Xeon).", "melt and quench of the insulator on the channel with PET-MAD, 10 runs (285 atoms): 726 to 1,690 s each on 16 vCPUs (AMD EPYC, Intel Xeon).", "r²SCAN relaxation of the stack in our DFT code, 10 runs (375 atoms): 449 to 918 s each on 16 vCPUs (AMD EPYC, Intel Xeon)."]}